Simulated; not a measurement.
{"formula": "Rb2Al2As2O7", "space_group": "P-3m1", "property": "effective masses", "method": {"name": "r²SCAN without spin–orbit coupling or phonons, as the bare bands' conductivity masses, averaged over each edge's carriers at 300 K", "program": "The DFT code and BoltzTraP2 26.3.1", "known_error": "We have no test on bands as narrow as its holes', whose masses depend strongly on the functional, and whose real carriers often hop as small polarons, while in our tests the electrons' masses of 12 semiconductors were 8% off HSE06's."}, "notes": ["A carrier's mass is the harmonic mean over directions.", "The distance to the next band is the least at one k-point, among the states within 0.1 eV of the edge.", "Coordinates of k are in the reciprocal axes of the conventional cell.", "The remaining notes are on the crystal's structure and ground state.", "The gap in r²SCAN is typically 20 to 30% too narrow, by our tests."], "structure": {"cell": {"a": 5.495, "c": 8.566}, "sites": [["Rb", "2d", "1/3", "2/3", 0.4065], ["Al", "2c", 0, 0, 0.1975], ["As", "2d", "1/3", "2/3", 0.8294], ["O", "1a", 0, 0, 0], ["O", "6i", 0.1727, 0.8273, 0.7222]], "relaxed_in": "r²SCAN", "starting_structure": "a calculated one, made by putting other elements into a structure from the Materials Project or the Crystallography Open Database and relaxing it with the learned potential PET-OMat"}, "values": {"electron_mass_mₑ": 1.1, "electron_masses_by_direction_mₑ": {"in the ab plane": 1.1, "along c": 0.92}, "electron_density_of_states_mass_mₑ": 1.6, "effective_density_of_conduction_states_at_300_K_per_cm3": 5.1e+19, "conduction_bottom_at": "K", "distance_to_the_next_conduction_band_eV": 0.8, "hole_mass_mₑ": 8.1, "hole_masses_by_direction_mₑ": {"in the ab plane": 7.2, "along c": 11}, "hole_density_of_states_mass_mₑ": 19, "effective_density_of_valence_states_at_300_K_per_cm3": 2.1e+21, "valence_top_at": "near k = (0.25, 0.25, 0)", "distance_to_the_next_valence_band_eV": 0.0}, "ground_state": {"method": "r²SCAN", "program": "dft", "energy_above_hull_meV_per_atom": 0, "magnetic_order": "none"}, "run_times": {"this_property": ["r²SCAN single point with band energies, 2 runs (13 atoms, 75 k-points): 7 s (bands at 1 k-point) and 9 s (bands at 38 k-points) on 4 vCPUs (Intel Xeon).", "r²SCAN single point with band energies, 4 runs (13 atoms, 75 k-points): from 7 s (bands at 218 k-points) to 12 s (bands at 320 k-points) on 16 vCPUs (AMD EPYC), summing to 36 s.", "BoltzTraP2, band interpolation and Boltzmann transport (13 atoms, 4 bands, 450 irreducible k-points): 5 s on 4 vCPUs (Intel Xeon).", "Together these used 11 vCPU-minutes."]}}